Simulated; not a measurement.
{"formula": "CrSiTe4", "space_group": "C2/m", "property": "relaxed structure and formation energy", "method": {"name": "r²SCAN+rVV10", "program": "dft", "known_error": "On layered crystals in our tests, it missed measured formation enthalpies by 0.08 eV per atom and volumes by 1.9% on average. Its competing phases and elements may have used any of our builds. Put on one zero, their energies agreed within 0.13 meV per atom in nine of ten, but about one magnetic run in fifty ended in another state."}, "notes": ["The values with spin–orbit coupling rest on a further run, with no atom moved and the spins started along c. All the others leave it out.", "The hull is built from a list of measured and predicted phases of these elements, in the same method. Most of those were relaxed by a learned potential and then loosely by DFT, which in a few left the potential's cell as it was.", "In our tests the cohesive energies of 22 transition metals missed by 0.4 eV per atom on average, and a compound carries its elements' errors in proportion.", "The states at the Fermi level are averaged over about 0.1 eV.", "A label such as Te1 counts that element's sites, in the structure's order.", "Our list of phases has no other structure of this formula, so none was compared.", "r²SCAN+rVV10 can give a metal moments that are too large, or that the real one lacks, and can choose the wrong order."], "caution": "Some of these results are doubtful; see the notes after them.", "structure": {"cell": {"a": 13.655, "b": 3.691, "c": 6.945, "beta": 114.8}, "sites": [["Cr", "2a", 0, 0, 0], ["Si", "2d", 0, 0.5, 0.5], ["Te", "4i", 0.1244, 0, 0.7854], ["Te", "4i", 0.3761, 0, 0.7158]], "relaxed_in": "r²SCAN+rVV10", "before_relaxation": {"source": "a calculated one from the Alexandria database", "space_group": "C2/m", "cell": {"a": 13.817, "b": 3.722, "c": 6.992, "beta": 115.1}, "sites": [["Cr", "2a", 0, 0, 0], ["Si", "2d", 0, 0.5, 0.5], ["Te", "4i", 0.1237, 0, 0.7882], ["Te", "4i", 0.3786, 0, 0.723]]}}, "values": {"formation_energy_eV_per_atom": -0.179, "energy_above_hull_meV_per_atom": 93, "cohesive_energy_eV_per_atom": 3.28, "band_gap_eV": 0.0, "states_at_fermi_level_per_eV_per_atom": 0.28, "unenhanced_sommerfeld_coefficient_mJ_per_K2_per_mol_of_atoms": 0.67, "density_g_per_cm3": 6.17, "volume_Å3_per_atom": 26.48, "magnetic_order": "antiferromagnetic", "kind_of_order_is_decided_in_this_method": true, "net_moment_μB_per_formula_unit": 0.0, "formation_energy_with_spin_orbit_eV_per_atom": -0.181, "band_gap_with_spin_orbit_eV": 0.0, "states_at_fermi_level_with_spin_orbit_per_eV_per_atom": 0.29, "dimensions_of_bonding": 2, "is_polar": false, "nearest_neighbours_Å": {"Cr–Te": 2.69, "Si–Te": 2.69}, "neighbours": {"Cr": "6 Te (2 at 2.69 and 4 at 2.71 Å) [CrTe₆ octahedron, angles 86 to 94°]", "Si": "6 Te (2 at 2.69 and 4 at 2.72 Å) [SiTe₆ octahedron, angles 85 to 95°]", "Te1": "1 Cr at 2.69 Å and 2 Si at 2.72 Å", "Te2": "1 Si at 2.69 Å and 2 Cr at 2.71 Å"}, "shortest_distances_of_other_pairs_Å": {"Cr–Cr": 3.69, "Si–Si": 3.69, "Cr–Si": 3.93}, "lowest_mixture_of_other_formulas": [{"formula": "CrSiTe3", "space_group": "R-3", "share_of_atoms": 0.833, "formation_energy_eV_per_atom": -0.327, "structure_is_from": "the Materials Project"}, {"formula": "Te", "share_of_atoms": 0.167}], "energy_above_that_mixture_meV_per_atom": 93}, "notes_on_the_results": {"notes": ["DFT reaches this structure both by itself and after a learned potential has taken the relaxation's first steps. No distortion of lower symmetry was looked for, except any that an order of spins or orbitals brings, so the crystal may be unstable against one.", "Through its 6 Te, Cr shares edges with 2 Cr and 4 Si. Through its 6 Te, Si shares edges with 4 Cr and 2 Si.", "The strongest bonds, judged by their lengths, form layers, and the shortest contact between those is Te–Te at 3.67 Å.", "The formation energy is relative to antiferromagnetic bcc Cr, diamond Si and trigonal Te.", "A non-collinear magnetic order, of which none was calculated, is likely to be lower.", "Its electrons could fill whole bands, but these overlap the next by at least 1.05 eV."]}, "run_times": {"relaxation_and_ground_state": ["The learned potential PET-OMat, first guess at the structure, which DFT may not use (6 atoms): 11 s on 4 vCPUs (AMD EPYC).", "r²SCAN+rVV10 single point, 3 runs (6 atoms): from 10 s (288 k-points, light settings) to 12 s (60 k-points, spin-polarised) on 4 vCPUs (AMD EPYC), summing to 33 s.", "r²SCAN+rVV10 single point, 13 runs (spin-polarised, light settings): from 7 s (6 atoms, 288 k-points) to 37 s (24 atoms, 100 k-points) on 16 vCPUs (AMD EPYC), summing to 3.4 min.", "r²SCAN+rVV10 relaxation, 6 runs (spin-polarised): from 12 s (6 atoms, 240 k-points, 2 steps) to 57 s (12 atoms, 7×7×7 k-mesh, 5 steps) on 16 vCPUs (AMD EPYC), summing to 3.0 min.", "r²SCAN+rVV10 single point with band energies (12 atoms, 7×7×7 k-mesh, bands at 454 k-points, spin-polarised): 67 s on 16 vCPUs (AMD EPYC).", "r²SCAN+rVV10 single point with density of states (12 atoms, 4×4×4 k-mesh, 8×8×8 k-mesh for the density of states, spin-polarised): 23 s on 16 vCPUs (AMD EPYC).", "r²SCAN+rVV10+SOC single point with density of states (12 atoms, 4×4×4 k-mesh, 8×8×8 k-mesh for the density of states): 2.0 min on 16 vCPUs (AMD EPYC).", "Together these used 2.7 vCPU-hours."]}}